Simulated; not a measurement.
{"formula": "C5H11CoNO7S", "space_group": "P2_1", "property": "infrared spectrum", "method": {"name": "r²SCAN+rVV10, from the harmonic vibrations at Γ and the Born charges, with those charges from Berry phases, and with the electronic permittivity in HSE06", "program": "dft", "known_error": "In our tests of r²SCAN on 200 measured infrared and Raman lines of 41 crystals, half of the frequencies were within 1.6% and nine in ten within 7%, soft ones worst, but no intensity was compared with a measurement; none of those tests was on a magnet."}, "notes": ["In our tests HSE06's electronic permittivity was 5% below the measured one in MnO, and 7 to 25% below PBEsol+U's in four oxides.", "By symmetry, the optical modes are 77A + 76B, seen in both Raman and infrared spectra.", "Only a few kinds of bond are examined in naming a mode's motion, so it may also stretch others.", "The lines are at their harmonic, transverse frequencies. Stability away from Γ wasn't calculated. Intensities are areas, averaged over directions and for a mole of the formula as it's written. A relative one has the largest as 100. Brackets give the direction of the field that is absorbed. Only the main shares of the kinetic energy are given.", "Harmonic stretches of bonds to H lie several per cent above the real ones.", "The remaining notes are on the crystal's structure and ground state.", "Without a U, the gap in r²SCAN+rVV10 of a compound with moments on an open d shell can be several times too narrow.", "r²SCAN+rVV10 can choose the wrong magnetic order, or give one to a crystal that really has none."], "caution": "The crystal's structure or ground state is in some doubt; see the notes after the results.", "structure": {"cell": {"a": 5.178, "b": 9.645, "c": 9.56, "beta": 103.63}, "sites": [["N", "2a", 0.1662, -0.0008, 0.229], ["H", "2a", 0.0626, 0.7061, 0.1552], ["H", "2a", 0.0244, 0.9828, 0.0056], ["H", "2a", 0.2186, 0.3472, 0.2452], ["H", "2a", 0.2618, 0.1122, 0.7122], ["H", "2a", 0.3245, 0.9509, 0.2028], ["H", "2a", 0.2688, 0.6459, 0.284], ["H", "2a", 0.3852, 0.2442, 0.1383], ["H", "2a", 0.3854, 0.9349, 0.6026], ["H", "2a", 0.4704, 0.1157, 0.3604], ["H", "2a", 0.4576, 0.34, 0.4874], ["H", "2a", 0.5362, 0.5329, 0.1696], ["Co", "2a", 0.019, 0.8684, 0.3714], ["C", "2a", 0.0419, 0.5232, 0.9019], ["C", "2a", 0.1097, 0.1571, 0.4239], ["C", "2a", 0.2273, 0.2458, 0.1963], ["C", "2a", 0.2601, 0.1284, 0.3065], ["C", "2a", 0.3107, 0.4598, 0.8983], ["O", "2a", 0.0473, 0.5685, 0.5487], ["O", "2a", 0.1652, 0.2718, 0.4897], ["O", "2a", 0.0883, 0.6856, 0.258], ["O", "2a", 0.3246, 0.3864, 0.7903], ["O", "2a", 0.3643, 0.8677, 0.5228], ["O", "2a", 0.4285, 0.0615, 0.7279], ["O", "2a", 0.5036, 0.4865, 1.0003], ["S", "2a", 0.0944, 0.7118, 0.9231]], "relaxed_in": "r²SCAN+rVV10", "starting_structure": "a measured one from the Crystallography Open Database"}, "values": {"infrared_active_lines": 153, "strongest_line_cm-1": 3174, "its_intensity_km_per_mol": 3031, "total_intensity_km_per_mol": 16866, "highest_polar_longitudinal_frequency_cm-1": 3646, "lines": [{"frequency_cm-1": 52, "symmetry": "A (∥ b)", "relative_intensity": 0, "raman_active": true, "kinetic_energy": "O 38%, S 19%, C 18%"}, {"frequency_cm-1": 53, "symmetry": "A (∥ b)", "relative_intensity": 0, "raman_active": true, "kinetic_energy": "O 48%, S 20%"}, {"frequency_cm-1": 54, "symmetry": "B (⊥ b)", "relative_intensity": 0, "raman_active": true, "kinetic_energy": "O 40%, S 28%, C 17%"}, {"frequency_cm-1": 68, "symmetry": "A (∥ b)", "relative_intensity": 0, "raman_active": true, "kinetic_energy": "O 35%, S 23%, C 22%"}, {"frequency_cm-1": 77, "symmetry": "B (⊥ b)", "relative_intensity": 0, "raman_active": true, "kinetic_energy": "O 74%"}, {"frequency_cm-1": 84, "symmetry": "A (∥ b)", "relative_intensity": 0, "raman_active": true, "kinetic_energy": "O 68%, C 16%"}, {"frequency_cm-1": 95, "symmetry": "A (∥ b)", "relative_intensity": 0, "raman_active": true, "kinetic_energy": "O 58%, S 19%"}, {"frequency_cm-1": 100, "symmetry": "B (⊥ b)", "relative_intensity": 0, "raman_active": true, "kinetic_energy": "O 70%"}, {"frequency_cm-1": 103, "symmetry": "A (∥ b)", "relative_intensity": 0, "raman_active": true, "kinetic_energy": "O 73%"}, {"frequency_cm-1": 107, "symmetry": "B (⊥ b)", "relative_intensity": 0, "raman_active": true, "kinetic_energy": "O 58%, Co 17%"}, {"frequency_cm-1": 118, "symmetry": "B (⊥ b)", "relative_intensity": 0, "raman_active": true, "kinetic_energy": "S 44%, O 27%, C 16%"}, {"frequency_cm-1": 123, "symmetry": "B (⊥ b)", "relative_intensity": 0, "raman_active": true, "kinetic_energy": "O 75%", "motion": "shifts H₂O groups"}, {"frequency_cm-1": 126, "symmetry": "A (∥ b)", "relative_intensity": 0, "raman_active": true, "kinetic_energy": "O 66%"}, {"frequency_cm-1": 137, "symmetry": "A (∥ b)", "relative_intensity": 0, "raman_active": true, "kinetic_energy": "O 74%"}, {"frequency_cm-1": 142, "symmetry": "B (⊥ b)", "relative_intensity": 0, "raman_active": true, "kinetic_energy": "O 61%, C 16%"}, {"frequency_cm-1": 153, "symmetry": "B (⊥ b)", "relative_intensity": 0, "raman_active": true, "kinetic_energy": "O 76%"}, {"frequency_cm-1": 155, "symmetry": "A (∥ b)", "relative_intensity": 0, "raman_active": true, "kinetic_energy": "O 57%, C 18%"}, {"frequency_cm-1": 158, "symmetry": "A (∥ b)", "relative_intensity": 0, "raman_active": true, "kinetic_energy": "O 63%"}, {"frequency_cm-1": 162, "symmetry": "B (⊥ b)", "relative_intensity": 0, "raman_active": true, "kinetic_energy": "O 42%, C 24%"}, {"frequency_cm-1": 181, "symmetry": "A (∥ b)", "relative_intensity": 0, "raman_active": true, "kinetic_energy": "O 75%"}, {"frequency_cm-1": 183, "symmetry": "B (⊥ b)", "relative_intensity": 0, "raman_active": true, "kinetic_energy": "O 83%"}, {"frequency_cm-1": 190, "symmetry": "B (⊥ b)", "relative_intensity": 0, "raman_active": true, "kinetic_energy": "O 63%"}, {"frequency_cm-1": 195, "symmetry": "A (∥ b)", "relative_intensity": 0, "raman_active": true, "kinetic_energy": "O 67%"}, {"frequency_cm-1": 201, "symmetry": "B (⊥ b)", "relative_intensity": 0, "raman_active": true, "kinetic_energy": "O 69%", "motion": "shifts H₂O groups"}, {"frequency_cm-1": 205, "symmetry": "A (∥ b)", "relative_intensity": 0, "raman_active": true, "kinetic_energy": "O 60%, S 16%"}, {"frequency_cm-1": 209, "symmetry": "A (∥ b)", "relative_intensity": 0, "raman_active": true, "kinetic_energy": "O 67%, Co 16%"}, {"frequency_cm-1": 213, "symmetry": "B (⊥ b)", "relative_intensity": 0, "raman_active": true, "kinetic_energy": "O 61%, S 15%"}, {"frequency_cm-1": 221, "symmetry": "A (∥ b)", "relative_intensity": 0, "raman_active": true, "kinetic_energy": "O 59%, S 16%"}, {"frequency_cm-1": 224, "symmetry": "B (⊥ b)", "relative_intensity": 0, "raman_active": true, "kinetic_energy": "O 53%, C 16%"}, {"frequency_cm-1": 225, "symmetry": "B (⊥ b)", "relative_intensity": 1, "raman_active": true, "kinetic_energy": "O 64%, Co 20%", "motion": "shifts H₂O groups"}, {"frequency_cm-1": 233, "symmetry": "A (∥ b)", "relative_intensity": 2, "raman_active": true, "kinetic_energy": "Co 49%, O 34%"}, {"frequency_cm-1": 239, "symmetry": "A (∥ b)", "relative_intensity": 2, "raman_active": true, "kinetic_energy": "O 58%, Co 19%"}, {"frequency_cm-1": 254, "symmetry": "B (⊥ b)", "relative_intensity": 2, "raman_active": true, "kinetic_energy": "O 60%, Co 26%"}, {"frequency_cm-1": 258, "symmetry": "A (∥ b)", "relative_intensity": 0, "raman_active": true, "kinetic_energy": "O 61%, Co 26%"}, {"frequency_cm-1": 260, "symmetry": "B (⊥ b)", "relative_intensity": 1, "raman_active": true, "kinetic_energy": "O 41%, Co 39%"}, {"frequency_cm-1": 266, "symmetry": "A (∥ b)", "relative_intensity": 0, "raman_active": true, "kinetic_energy": "O 57%, Co 16%"}, {"frequency_cm-1": 289, "symmetry": "B (⊥ b)", "relative_intensity": 0, "raman_active": true, "kinetic_energy": "O 64%, Co 17%"}, {"frequency_cm-1": 316, "symmetry": "A (∥ b)", "relative_intensity": 0, "raman_active": true, "kinetic_energy": "O 68%, C 20%", "motion": "bends C₅H₅O₄N groups"}, {"frequency_cm-1": 320, "symmetry": "B (⊥ b)", "relative_intensity": 1, "raman_active": true, "kinetic_energy": "O 64%"}, {"frequency_cm-1": 323, "symmetry": "A (∥ b)", "relative_intensity": 0, "raman_active": true, "kinetic_energy": "O 56%, H 17%"}, {"frequency_cm-1": 325, "symmetry": "B (⊥ b)", "relative_intensity": 0, "raman_active": true, "kinetic_energy": "O 65%, C 18%"}, {"frequency_cm-1": 339, "symmetry": "A (∥ b)", "relative_intensity": 0, "raman_active": true, "kinetic_energy": "O 47%, C 23%, H 20%"}, {"frequency_cm-1": 343, "symmetry": "B (⊥ b)", "relative_intensity": 0, "raman_active": true, "kinetic_energy": "O 42%, C 22%, H 17%", "motion": "bends C₅H₅O₄N groups"}, {"frequency_cm-1": 350, "symmetry": "A (∥ b)", "relative_intensity": 1, "raman_active": true, "kinetic_energy": "O 78%", "motion": "shifts H₂O groups"}, {"frequency_cm-1": 360, "symmetry": "B (⊥ b)", "relative_intensity": 2, "raman_active": true, "kinetic_energy": "O 79%", "motion": "shifts H₂O groups"}, {"frequency_cm-1": 412, "symmetry": "A (∥ b)", "relative_intensity": 0, "raman_active": true, "kinetic_energy": "O 62%"}, {"frequency_cm-1": 416, "symmetry": "B (⊥ b)", "relative_intensity": 1, "raman_active": true, "kinetic_energy": "O 56%, S 17%, C 15%"}, {"frequency_cm-1": 442, "symmetry": "B (⊥ b)", "relative_intensity": 0, "raman_active": true, "kinetic_energy": "O 66%"}, {"frequency_cm-1": 451, "symmetry": "A (∥ b)", "relative_intensity": 0, "raman_active": true, "kinetic_energy": "O 61%"}, {"frequency_cm-1": 491, "symmetry": "B (⊥ b)", "relative_intensity": 0, "raman_active": true, "kinetic_energy": "C 29%, O 22%, N 19%", "motion": "bends C₅H₅O₄N groups"}, {"frequency_cm-1": 492, "symmetry": "A (∥ b)", "relative_intensity": 0, "raman_active": true, "kinetic_energy": "H 27%, O 24%, C 22%", "motion": "bends C₅H₅O₄N groups"}, {"frequency_cm-1": 502, "symmetry": "B (⊥ b)", "relative_intensity": 0, "raman_active": true, "kinetic_energy": "H 85%", "motion": "turns H₂O groups"}, {"frequency_cm-1": 503, "symmetry": "A (∥ b)", "relative_intensity": 0, "raman_active": true, "kinetic_energy": "H 74%", "motion": "turns H₂O groups"}, {"frequency_cm-1": 543, "symmetry": "B (⊥ b)", "relative_intensity": 1, "raman_active": true, "kinetic_energy": "H 65%", "motion": "turns H₂O groups"}, {"frequency_cm-1": 546, "symmetry": "A (∥ b)", "relative_intensity": 0, "raman_active": true, "kinetic_energy": "H 29%, O 25%, C 20%", "motion": "bends C₅H₅O₄N groups"}, {"frequency_cm-1": 551, "symmetry": "B (⊥ b)", "relative_intensity": 2, "raman_active": true, "kinetic_energy": "H 29%, O 27%, C 21%", "motion": "bends C₅H₅O₄N groups"}, {"frequency_cm-1": 552, "symmetry": "A (∥ b)", "relative_intensity": 0, "raman_active": true, "kinetic_energy": "H 66%", "motion": "turns H₂O groups"}, {"frequency_cm-1": 574, "symmetry": "A (∥ b)", "relative_intensity": 0, "raman_active": true, "kinetic_energy": "O 44%, C 24%, N 17%", "motion": "bends C₅H₅O₄N groups"}, {"frequency_cm-1": 575, "symmetry": "B (⊥ b)", "relative_intensity": 0, "raman_active": true, "kinetic_energy": "O 42%, C 27%, N 15%", "motion": "bends C₅H₅O₄N groups"}, {"frequency_cm-1": 583, "symmetry": "B (⊥ b)", "relative_intensity": 0, "raman_active": true, "kinetic_energy": "C 38%, O 19%, S 17%", "motion": "bends C₅H₅O₄N groups"}, {"frequency_cm-1": 586, "symmetry": "A (∥ b)", "relative_intensity": 0, "raman_active": true, "kinetic_energy": "C 41%, S 17%, O 17%", "motion": "bends C₅H₅O₄N groups"}, {"frequency_cm-1": 611, "symmetry": "B (⊥ b)", "relative_intensity": 2, "raman_active": true, "kinetic_energy": "H 91%", "motion": "turns H₂O groups"}, {"frequency_cm-1": 616, "symmetry": "A (∥ b)", "relative_intensity": 0, "raman_active": true, "kinetic_energy": "H 87%", "motion": "turns H₂O groups"}, {"frequency_cm-1": 643, "symmetry": "A (∥ b)", "relative_intensity": 0, "raman_active": true, "kinetic_energy": "C 39%, O 27%, H 20%", "motion": "bends C₅H₅O₄N groups"}, {"frequency_cm-1": 645, "symmetry": "B (⊥ b)", "relative_intensity": 1, "raman_active": true, "kinetic_energy": "C 39%, O 28%, H 19%", "motion": "bends C₅H₅O₄N groups"}, {"frequency_cm-1": 671, "symmetry": "A (∥ b)", "relative_intensity": 0, "raman_active": true, "kinetic_energy": "C 47%, N 27%", "motion": "bends C₅H₅O₄N groups"}, {"frequency_cm-1": 673, "symmetry": "B (⊥ b)", "relative_intensity": 0, "raman_active": true, "kinetic_energy": "C 45%, N 27%, O 15%", "motion": "bends C₅H₅O₄N groups"}, {"frequency_cm-1": 706, "symmetry": "A (∥ b)", "relative_intensity": 0, "raman_active": true, "kinetic_energy": "C 54%, H 22%, S 20%", "motion": "bends C₅H₅O₄N groups"}, {"frequency_cm-1": 708, "symmetry": "B (⊥ b)", "relative_intensity": 0, "raman_active": true, "kinetic_energy": "C 59%, S 20%", "motion": "bends C₅H₅O₄N groups"}, {"frequency_cm-1": 722, "symmetry": "B (⊥ b)", "relative_intensity": 4, "raman_active": true, "kinetic_energy": "H 95%", "motion": "turns H₂O groups"}, {"frequency_cm-1": 724, "symmetry": "A (∥ b)", "relative_intensity": 0, "raman_active": true, "kinetic_energy": "H 88%", "motion": "turns H₂O groups"}, {"frequency_cm-1": 755, "symmetry": "A (∥ b)", "relative_intensity": 7, "raman_active": true, "kinetic_energy": "H 68%", "motion": "turns H₂O groups"}, {"frequency_cm-1": 758, "symmetry": "B (⊥ b)", "relative_intensity": 0, "raman_active": true, "kinetic_energy": "H 67%, C 18%", "motion": "turns H₂O groups"}, {"frequency_cm-1": 771, "symmetry": "A (∥ b)", "relative_intensity": 0, "raman_active": true, "kinetic_energy": "C 37%, O 31%, H 30%", "motion": "bends C₅H₅O₄N groups"}, {"frequency_cm-1": 773, "symmetry": "B (⊥ b)", "relative_intensity": 2, "raman_active": true, "kinetic_energy": "H 34%, C 32%, O 31%", "motion": "bends C₅H₅O₄N groups"}, {"frequency_cm-1": 787, "symmetry": "A (∥ b)", "relative_intensity": 6, "raman_active": true, "kinetic_energy": "H 83%", "motion": "turns H₂O groups"}, {"frequency_cm-1": 808, "symmetry": "B (⊥ b)", "relative_intensity": 3, "raman_active": true, "kinetic_energy": "C 61%, H 23%", "motion": "bends C₅H₅O₄N groups"}, {"frequency_cm-1": 812, "symmetry": "A (∥ b)", "relative_intensity": 1, "raman_active": true, "kinetic_energy": "C 63%, H 19%", "motion": "bends C₅H₅O₄N groups"}, {"frequency_cm-1": 822, "symmetry": "B (⊥ b)", "relative_intensity": 4, "raman_active": true, "kinetic_energy": "H 75%", "motion": "turns H₂O groups"}, {"frequency_cm-1": 843, "symmetry": "A (∥ b)", "relative_intensity": 0, "raman_active": true, "kinetic_energy": "C 45%, O 27%, H 15%", "motion": "bends C₅H₅O₄N groups"}, {"frequency_cm-1": 844, "symmetry": "B (⊥ b)", "relative_intensity": 0, "raman_active": true, "kinetic_energy": "C 43%, O 25%, H 19%", "motion": "bends C₅H₅O₄N groups"}, {"frequency_cm-1": 854, "symmetry": "B (⊥ b)", "relative_intensity": 0, "raman_active": true, "kinetic_energy": "H 89%", "motion": "turns H₂O groups"}, {"frequency_cm-1": 865, "symmetry": "A (∥ b)", "relative_intensity": 11, "raman_active": true, "kinetic_energy": "H 90%", "motion": "turns H₂O groups"}, {"frequency_cm-1": 874, "symmetry": "A (∥ b)", "relative_intensity": 0, "raman_active": true, "kinetic_energy": "H 77%", "motion": "turns H₂O groups"}, {"frequency_cm-1": 880, "symmetry": "B (⊥ b)", "relative_intensity": 3, "raman_active": true, "kinetic_energy": "C 41%, H 30%, O 26%", "motion": "bends C₅H₅O₄N groups"}, {"frequency_cm-1": 888, "symmetry": "A (∥ b)", "relative_intensity": 2, "raman_active": true, "kinetic_energy": "C 40%, H 37%, O 21%"}, {"frequency_cm-1": 897, "symmetry": "B (⊥ b)", "relative_intensity": 1, "raman_active": true, "kinetic_energy": "H 87%", "motion": "turns H₂O groups"}, {"frequency_cm-1": 915, "symmetry": "A (∥ b)", "relative_intensity": 0, "raman_active": true, "kinetic_energy": "C 36%, H 34%, N 18%"}, {"frequency_cm-1": 915, "symmetry": "B (⊥ b)", "relative_intensity": 1, "raman_active": true, "kinetic_energy": "C 39%, H 30%, N 18%"}, {"frequency_cm-1": 940, "symmetry": "B (⊥ b)", "relative_intensity": 0, "raman_active": true, "kinetic_energy": "H 90%", "motion": "turns H₂O groups"}, {"frequency_cm-1": 944, "symmetry": "A (∥ b)", "relative_intensity": 1, "raman_active": true, "kinetic_energy": "H 88%", "motion": "turns H₂O groups"}, {"frequency_cm-1": 951, "symmetry": "B (⊥ b)", "relative_intensity": 0, "raman_active": true, "kinetic_energy": "C 52%, H 25%, O 18%"}, {"frequency_cm-1": 952, "symmetry": "A (∥ b)", "relative_intensity": 0, "raman_active": true, "kinetic_energy": "C 54%, H 24%, O 17%"}, {"frequency_cm-1": 979, "symmetry": "B (⊥ b)", "relative_intensity": 0, "raman_active": true, "kinetic_energy": "H 45%, C 40%"}, {"frequency_cm-1": 981, "symmetry": "A (∥ b)", "relative_intensity": 1, "raman_active": true, "kinetic_energy": "H 46%, C 39%"}, {"frequency_cm-1": 1009, "symmetry": "A (∥ b)", "relative_intensity": 0, "raman_active": true, "kinetic_energy": "C 55%, H 35%"}, {"frequency_cm-1": 1010, "symmetry": "B (⊥ b)", "relative_intensity": 0, "raman_active": true, "kinetic_energy": "C 55%, H 33%"}, {"frequency_cm-1": 1070, "symmetry": "A (∥ b)", "relative_intensity": 0, "raman_active": true, "kinetic_energy": "H 79%", "motion": "bends C₅H₅O₄N groups"}, {"frequency_cm-1": 1072, "symmetry": "B (⊥ b)", "relative_intensity": 0, "raman_active": true, "kinetic_energy": "H 79%", "motion": "bends C₅H₅O₄N groups"}, {"frequency_cm-1": 1104, "symmetry": "B (⊥ b)", "relative_intensity": 1, "raman_active": true, "kinetic_energy": "C 47%, N 28%, H 21%", "motion": "stretches C–N antisymmetrically"}, {"frequency_cm-1": 1105, "symmetry": "A (∥ b)", "relative_intensity": 0, "raman_active": true, "kinetic_energy": "C 48%, N 28%, H 21%", "motion": "stretches C–N antisymmetrically"}, {"frequency_cm-1": 1176, "symmetry": "A (∥ b)", "relative_intensity": 0, "raman_active": true, "kinetic_energy": "H 81%", "motion": "bends C₅H₅O₄N groups"}, {"frequency_cm-1": 1177, "symmetry": "B (⊥ b)", "relative_intensity": 2, "raman_active": true, "kinetic_energy": "H 81%", "motion": "bends C₅H₅O₄N groups"}, {"frequency_cm-1": 1198, "symmetry": "B (⊥ b)", "relative_intensity": 0, "raman_active": true, "kinetic_energy": "H 72%, C 20%", "motion": "bends C₅H₅O₄N groups"}, {"frequency_cm-1": 1198, "symmetry": "A (∥ b)", "relative_intensity": 0, "raman_active": true, "kinetic_energy": "H 71%, C 21%", "motion": "bends C₅H₅O₄N groups"}, {"frequency_cm-1": 1222, "symmetry": "A (∥ b)", "relative_intensity": 0, "raman_active": true, "kinetic_energy": "H 65%, C 33%", "motion": "bends C₅H₅O₄N groups"}, {"frequency_cm-1": 1223, "symmetry": "B (⊥ b)", "relative_intensity": 0, "raman_active": true, "kinetic_energy": "H 65%, C 34%", "motion": "bends C₅H₅O₄N groups"}, {"frequency_cm-1": 1280, "symmetry": "A (∥ b)", "relative_intensity": 0, "raman_active": true, "kinetic_energy": "H 84%", "motion": "bends C₅H₅O₄N groups"}, {"frequency_cm-1": 1284, "symmetry": "B (⊥ b)", "relative_intensity": 0, "raman_active": true, "kinetic_energy": "H 84%", "motion": "bends C₅H₅O₄N groups"}, {"frequency_cm-1": 1296, "symmetry": "B (⊥ b)", "relative_intensity": 2, "raman_active": true, "kinetic_energy": "H 73%, C 23%", "motion": "bends C₅H₅O₄N groups"}, {"frequency_cm-1": 1297, "symmetry": "A (∥ b)", "relative_intensity": 2, "raman_active": true, "kinetic_energy": "H 73%, C 23%", "motion": "bends C₅H₅O₄N groups"}, {"frequency_cm-1": 1350, "symmetry": "B (⊥ b)", "relative_intensity": 0, "raman_active": true, "kinetic_energy": "H 62%, C 25%", "motion": "bends C₅H₅O₄N groups"}, {"frequency_cm-1": 1351, "symmetry": "A (∥ b)", "relative_intensity": 1, "raman_active": true, "kinetic_energy": "H 63%, C 25%", "motion": "bends C₅H₅O₄N groups"}, {"frequency_cm-1": 1397, "symmetry": "A (∥ b)", "relative_intensity": 4, "raman_active": true, "kinetic_energy": "C 53%, O 34%", "motion": "stretches C–O symmetrically"}, {"frequency_cm-1": 1400, "symmetry": "B (⊥ b)", "relative_intensity": 2, "raman_active": true, "kinetic_energy": "C 54%, O 36%", "motion": "stretches C–O symmetrically"}, {"frequency_cm-1": 1408, "symmetry": "B (⊥ b)", "relative_intensity": 14, "raman_active": true, "kinetic_energy": "C 58%, O 30%", "motion": "stretches C–O symmetrically"}, {"frequency_cm-1": 1412, "symmetry": "A (∥ b)", "relative_intensity": 0, "raman_active": true, "kinetic_energy": "C 57%, O 32%", "motion": "stretches C–O symmetrically"}, {"frequency_cm-1": 1448, "symmetry": "B (⊥ b)", "relative_intensity": 2, "raman_active": true, "kinetic_energy": "H 90%", "motion": "bends C₅H₅O₄N groups"}, {"frequency_cm-1": 1450, "symmetry": "A (∥ b)", "relative_intensity": 1, "raman_active": true, "kinetic_energy": "H 89%", "motion": "bends C₅H₅O₄N groups"}, {"frequency_cm-1": 1480, "symmetry": "A (∥ b)", "relative_intensity": 2, "raman_active": true, "kinetic_energy": "H 73%, C 18%", "motion": "bends C₅H₅O₄N groups"}, {"frequency_cm-1": 1482, "symmetry": "B (⊥ b)", "relative_intensity": 1, "raman_active": true, "kinetic_energy": "H 75%, C 16%", "motion": "bends C₅H₅O₄N groups"}, {"frequency_cm-1": 1584, "symmetry": "A (∥ b)", "relative_intensity": 31, "raman_active": true, "kinetic_energy": "C 71%, O 27%", "motion": "stretches C–O antisymmetrically"}, {"frequency_cm-1": 1613, "symmetry": "B (⊥ b)", "relative_intensity": 35, "raman_active": true, "kinetic_energy": "C 70%, O 28%", "motion": "stretches C–O antisymmetrically"}, {"frequency_cm-1": 1613, "symmetry": "A (∥ b)", "relative_intensity": 5, "raman_active": true, "kinetic_energy": "C 65%, O 27%", "motion": "stretches C–O antisymmetrically"}, {"frequency_cm-1": 1646, "symmetry": "B (⊥ b)", "relative_intensity": 11, "raman_active": true, "kinetic_energy": "H 48%, C 34%, O 17%"}, {"frequency_cm-1": 1647, "symmetry": "A (∥ b)", "relative_intensity": 0, "raman_active": true, "kinetic_energy": "H 90%", "motion": "bends H₂O groups"}, {"frequency_cm-1": 1649, "symmetry": "B (⊥ b)", "relative_intensity": 5, "raman_active": true, "kinetic_energy": "H 70%, C 17%", "motion": "bends H₂O groups"}, {"frequency_cm-1": 1667, "symmetry": "A (∥ b)", "relative_intensity": 0, "raman_active": true, "kinetic_energy": "H 92%", "motion": "bends H₂O groups"}, {"frequency_cm-1": 1669, "symmetry": "B (⊥ b)", "relative_intensity": 3, "raman_active": true, "kinetic_energy": "H 70%, C 18%", "motion": "bends H₂O groups"}, {"frequency_cm-1": 1700, "symmetry": "A (∥ b)", "relative_intensity": 0, "raman_active": true, "kinetic_energy": "H 93%", "motion": "bends H₂O groups"}, {"frequency_cm-1": 1701, "symmetry": "B (⊥ b)", "relative_intensity": 0, "raman_active": true, "kinetic_energy": "H 94%", "motion": "bends H₂O groups"}, {"frequency_cm-1": 3029, "symmetry": "B (⊥ b)", "relative_intensity": 0, "raman_active": true, "kinetic_energy": "H 92%", "motion": "stretches C–H"}, {"frequency_cm-1": 3029, "symmetry": "A (∥ b)", "relative_intensity": 0, "raman_active": true, "kinetic_energy": "H 92%", "motion": "stretches C–H"}, {"frequency_cm-1": 3045, "symmetry": "A (∥ b)", "relative_intensity": 0, "raman_active": true, "kinetic_energy": "H 92%", "motion": "stretches C–H"}, {"frequency_cm-1": 3046, "symmetry": "B (⊥ b)", "relative_intensity": 0, "raman_active": true, "kinetic_energy": "H 92%", "motion": "stretches C–H"}, {"frequency_cm-1": 3056, "symmetry": "A (∥ b)", "relative_intensity": 0, "raman_active": true, "kinetic_energy": "H 95%", "motion": "stretches C–H symmetrically"}, {"frequency_cm-1": 3056, "symmetry": "B (⊥ b)", "relative_intensity": 0, "raman_active": true, "kinetic_energy": "H 95%", "motion": "stretches C–H symmetrically"}, {"frequency_cm-1": 3129, "symmetry": "B (⊥ b)", "relative_intensity": 0, "raman_active": true, "kinetic_energy": "H 90%", "motion": "stretches C–H antisymmetrically"}, {"frequency_cm-1": 3129, "symmetry": "A (∥ b)", "relative_intensity": 0, "raman_active": true, "kinetic_energy": "H 90%", "motion": "stretches C–H antisymmetrically"}, {"frequency_cm-1": 3174, "symmetry": "B (⊥ b)", "relative_intensity": 100, "raman_active": true, "kinetic_energy": "H 94%", "motion": "stretches O–H"}, {"frequency_cm-1": 3178, "symmetry": "A (∥ b)", "relative_intensity": 0, "raman_active": true, "kinetic_energy": "H 94%", "motion": "stretches O–H"}, {"frequency_cm-1": 3257, "symmetry": "A (∥ b)", "relative_intensity": 0, "raman_active": true, "kinetic_energy": "H 95%", "motion": "stretches O–H"}, {"frequency_cm-1": 3262, "symmetry": "B (⊥ b)", "relative_intensity": 49, "raman_active": true, "kinetic_energy": "H 95%", "motion": "stretches O–H"}, {"frequency_cm-1": 3276, "symmetry": "A (∥ b)", "relative_intensity": 50, "raman_active": true, "kinetic_energy": "H 92%", "motion": "stretches O–H antisymmetrically"}, {"frequency_cm-1": 3290, "symmetry": "B (⊥ b)", "relative_intensity": 6, "raman_active": true, "kinetic_energy": "H 93%", "motion": "stretches O–H"}, {"frequency_cm-1": 3334, "symmetry": "A (∥ b)", "relative_intensity": 3, "raman_active": true, "kinetic_energy": "H 93%", "motion": "stretches N–H"}, {"frequency_cm-1": 3335, "symmetry": "B (⊥ b)", "relative_intensity": 23, "raman_active": true, "kinetic_energy": "H 93%", "motion": "stretches N–H"}, {"frequency_cm-1": 3372, "symmetry": "A (∥ b)", "relative_intensity": 0, "raman_active": true, "kinetic_energy": "H 95%", "motion": "stretches O–H"}, {"frequency_cm-1": 3373, "symmetry": "B (⊥ b)", "relative_intensity": 50, "raman_active": true, "kinetic_energy": "H 95%", "motion": "stretches O–H"}, {"frequency_cm-1": 3433, "symmetry": "A (∥ b)", "relative_intensity": 0, "raman_active": true, "kinetic_energy": "H 93%", "motion": "stretches O–H"}, {"frequency_cm-1": 3438, "symmetry": "B (⊥ b)", "relative_intensity": 43, "raman_active": true, "kinetic_energy": "H 93%", "motion": "stretches O–H"}, {"frequency_cm-1": 3641, "symmetry": "A (∥ b)", "relative_intensity": 5, "raman_active": true, "kinetic_energy": "H 94%", "motion": "stretches O–H"}, {"frequency_cm-1": 3642, "symmetry": "B (⊥ b)", "relative_intensity": 9, "raman_active": true, "kinetic_energy": "H 94%", "motion": "stretches O–H"}]}, "ground_state": {"method": "r²SCAN+rVV10", "program": "dft", "energy_above_hull_meV_per_atom": 138, "magnetic_order": "ferromagnetic", "kind_of_order_is_decided_in_this_method": false}, "notes_on_the_results": {"notes": ["The Born charges, as means over directions and each element's atoms, are −0.91 for N, 0.41 for H, 2.10 for Co, 0.75 for C, −1.31 for O and −0.23 for S. A line's dipole needn't follow from the mean Born charges, since their principal values run from −0.08 to 1.52 for H, from 1.59 to 2.56 for Co, from −0.15 to 3.19 for C, from −2.79 to −0.54 for O and from −0.54 to −0.01 for S.", "The remaining notes are on the crystal's structure and ground state.", "The crystal's relaxation moved far from the starting structure.", "Its volume ends 6% smaller than in the measured structure from which it began. The calculation leaves out thermal and zero-point expansion.", "The magnetic order is undecided, since the lowest states are too close to rank with confidence."]}, "run_times": {"this_property": ["r²SCAN+rVV10 finite-difference Γ-point phonons with their ground state (52 atoms, 45 k-points, spin-polarised): 2.8 h on 16 vCPUs (Intel Xeon).", "r²SCAN+rVV10 single point with Berry-phase polarisation, 157 runs (52 atoms, 54 k-points, spin-polarised): 27 s to 4.6 min each on 16 vCPUs, summing to 3.4 h.", "HSE06 single point (52 atoms, 12 k-points, spin-polarised): 3.7 min on 16 vCPUs (Intel Xeon).", "HSE06 DFPT permittivity and Born charges with their ground state (52 atoms, 12 k-points, further k-points of its own for the field's response, spin-polarised): 7.8 min on 32 vCPUs (Intel Xeon).", "Together these used 104 vCPU-hours."]}}